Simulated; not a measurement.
{"material": "amorphous Hf₈₂Si₁₈ oxide", "family": "amorphous high-κ oxides", "design": {"base": "Hf", "second": "Si", "second_percent": 18, "third": null, "third_percent": 0, "fourth": null, "fourth_percent": 0, "nitrogen": 0}, "nominal_atomic_percent": {"Hf": 27.33, "O": 66.67, "Si": 6.0}, "method": "One cell of this glass, which learned potentials quenched from the melt and DFT then relaxed. One cell's values scatter about the glass's. Springs kept the hot anions from pairing. So fast a quench leaves more disorder than a real glass has, and the composition may really crystallise or unmix. VASP then calculated the cells in r²SCAN+rVV10 at one k-point, without spin. A cell counts as relaxed if no force is over 0.15 eV/Å. A learned potential proposes how the ions follow a strain or a field, and directions in which it slides are pinned. That can leave one cell's modulus a fifth too high. The moduli are Voigt's averages, an upper bound. Neighbours are counted within 1.32 times the cation's usual distance to its three nearest anions, and their means are over the cations. The mean bond length averages each kind of bond's median. The formation energy is from the elements' crystals and molecules, whose runs had their own cutoff and k-meshes, with no correction. The electrons' responses are plain r²SCAN's. The spectrum is of independent electrons on a finer mesh, with the empty bands raised by HSE06's shift. Tauc's line is fitted where α is 30,000 to 200,000 per cm, and no gap is given where it ends well below the cells' lowest transitions. The index is at 633 nm, from ε∞ in a finite field, with that spectrum's dispersion.", "check_against_measurements": {"summary": "Against measurements on dense films and bulk glasses of oxides and oxynitrides, this method's mean error, and its root-mean-square error in a change, were: density 1% low and 5% (45 cases); Young's modulus 18% low and 21% (29 cases); index 1% high and 3% (34 cases); dielectric constant κ 3% low and 37% (76 cases); Tauc gap 13% low and 23% (31 cases, and 1 with no value). Over amorphous materials of all sorts, they were 1% high and 2% for 50 bond lengths, and 1% high and 13% for 53 coordination numbers. No formation energy or thermal conductivity was compared.", "properties": {"density": {"bar": "met", "least_change_taken_as_resolved": "12%"}, "Young's modulus": {"bar": "missed, with an error in a change of 21% (23% among films), against a bar of 11% and 64% for predicting no change", "least_change_taken_as_resolved": "26%"}, "refractive index": {"bar": "missed, with an error in a change of 4.1% among films, against a bar of 3.5% and 19% for predicting no change", "least_change_taken_as_resolved": "7%"}, "dielectric constant κ": {"bar": "missed, with an error in a change of 37% (45% among films), against a bar of 15% and 90% for predicting no change", "least_change_taken_as_resolved": "57%"}, "Tauc gap": {"bar": "missed, with an error in a change of 23%, against a bar of 9% and 39% for predicting no change", "least_change_taken_as_resolved": "26%"}, "mean bond length": {"bar": "missed, with an error in a change of 2.7% among films, against a bar of 2% and 22% for predicting no change", "least_change_taken_as_resolved": "4%"}, "mean coordination number": {"bar": "missed, with an error in a change of 13% (15% among films), against a bar of 10% and 69% for predicting no change", "least_change_taken_as_resolved": "17%"}}}, "atoms_in_the_cell": {"Hf": 27, "O": 66, "Si": 6}, "density_g_per_cm3": 8.707, "youngs_modulus_gpa": 155.56, "mean_coordination": 6.182, "mean_bond_length_angstrom": 2.062, "formation_energy_ev_per_atom": -3.612, "static_dielectric_constant": 16.272, "refractive_index": 2.043, "tauc_gap_ev": 5.599, "bulk_modulus_gpa": 143.882, "shear_modulus_gpa": 58.933, "electronic_dielectric_constant": 4.066, "hse06_gap_between_levels_at_gamma_ev": 5.683, "failures": [], "structure_from_the_learned_potential": {"cubic_cell_side_angstrom": 10.521, "positions_angstrom": {"Hf": [[3.199, 0.013, 7.689], [8.228, 10.284, 0.573], [8.233, 2.547, 3.073], [1.56, 7.88, 7.269], [8.522, 9.676, 3.772], [0.808, 5.142, 8.828], [0.45, 1.102, 2.084], [8.248, 6.627, 10.193], [4.09, 5.937, 6.601], [5.415, 8.846, 6.12], [2.034, 0.438, 4.688], [0.81, 4.305, 1.475], [5.234, 5.511, 0.256], [2.714, 6.843, 3.327], [2.818, 7.6, 10.343], [5.817, 2.21, 0.696], [8.902, 8.802, 7.254], [5.443, 2.994, 7.56], [8.182, 1.74, 6.483], [4.136, 3.929, 3.527], [10.497, 0.489, 8.703], [8.563, 3.418, 9.399], [10.016, 6.737, 4.775], [7.446, 5.703, 7.145], [2.829, 2.651, 9.911], [5.587, 8.197, 2.411], [5.568, 0.865, 4.285]], "O": [[0.067, 9.064, 8.288], [3.723, 3.734, 6.447], [9.483, 0.218, 6.729], [6.559, 6.743, 3.338], [7.848, 4.477, 2.844], [3.626, 5.623, 4.667], [7.181, 4.867, 10.159], [8.15, 5.631, 5.209], [2.634, 8.886, 8.772], [1.86, 0.921, 9.075], [3.634, 7.897, 6.62], [7.06, 9.862, 6.969], [0.201, 10.41, 3.86], [7.805, 0.959, 4.519], [9.254, 2.915, 4.953], [8.212, 9.968, 9.048], [9.69, 7.816, 3.008], [1.151, 2.289, 3.942], [1.678, 2.44, 1.073], [7.614, 3.661, 7.404], [4.149, 6.461, 9.435], [6.091, 2.024, 5.92], [7.761, 7.371, 8.355], [6.535, 7.137, 0.577], [2.15, 4.688, 10.404], [1.408, 7.518, 1.609], [5.872, 4.408, 4.508], [4.954, 10.335, 2.537], [6.316, 0.187, 10.342], [10.172, 7.026, 6.79], [1.835, 3.408, 8.255], [10.337, 3.791, 10.177], [4.067, 8.168, 3.759], [6.842, 1.551, 8.298], [6.018, 6.948, 6.244], [1.377, 7.332, 4.762], [5.096, 9.799, 8.167], [1.096, 6.986, 9.397], [9.538, 2.192, 8.138], [7.431, 9.221, 2.094], [7.829, 2.234, 0.42], [3.855, 2.016, 3.984], [9.196, 5.329, 8.623], [6.38, 9.393, 4.388], [9.992, 2.915, 2.185], [1.752, 9.718, 6.304], [8.926, 0.66, 2.298], [8.786, 8.383, 5.268], [2.131, 1.596, 6.382], [10.211, 0.437, 0.196], [6.319, 1.987, 2.655], [0.07, 4.922, 3.78], [5.589, 5.021, 7.675], [9.342, 8.326, 0.475], [9.893, 5.965, 1.026], [2.18, 5.879, 7.358], [4.035, 1.763, 8.292], [2.321, 0.15, 2.496], [5.012, 3.989, 1.706], [2.452, 4.796, 2.624], [3.948, 1.314, 0.652], [4.123, 6.727, 1.571], [3.705, 9.165, 0.743], [1.001, 3.92, 5.948], [4.145, 10.462, 5.595], [4.887, 3.472, 9.81]], "Si": [[7.058, 5.351, 3.944], [6.587, 10.456, 8.611], [3.668, 10.515, 1.588], [2.225, 3.164, 6.709], [10.287, 7.481, 1.533], [0.238, 3.496, 4.577]]}}, "structure_relaxed_by_dft": {"cubic_cell_side_angstrom": 10.485, "positions_angstrom": {"Hf": [[3.207, 0.004, 7.661], [8.195, 10.262, 0.575], [8.189, 2.533, 3.044], [1.549, 7.859, 7.23], [8.496, 9.633, 3.757], [0.786, 5.129, 8.789], [0.453, 1.088, 2.064], [8.205, 6.597, 10.161], [4.086, 5.927, 6.626], [5.41, 8.807, 6.097], [2.04, 0.449, 4.668], [0.801, 4.292, 1.476], [5.192, 5.487, 0.23], [2.707, 6.813, 3.328], [2.8, 7.557, 10.305], [5.788, 2.236, 0.702], [8.864, 8.774, 7.235], [5.436, 2.991, 7.543], [8.146, 1.71, 6.455], [4.114, 3.908, 3.533], [10.475, 0.484, 8.657], [8.526, 3.38, 9.37], [9.98, 6.715, 4.761], [7.447, 5.678, 7.107], [2.815, 2.643, 9.88], [5.553, 8.177, 2.365], [5.554, 0.854, 4.28]], "O": [[0.067, 9.018, 8.262], [3.718, 3.733, 6.441], [9.483, 0.211, 6.695], [6.511, 6.719, 3.311], [7.822, 4.466, 2.797], [3.643, 5.617, 4.668], [7.146, 4.826, 10.139], [8.129, 5.611, 5.164], [2.627, 8.848, 8.746], [1.87, 0.908, 9.054], [3.629, 7.883, 6.6], [7.05, 9.914, 6.916], [0.206, 10.36, 3.84], [7.767, 0.961, 4.487], [9.21, 2.905, 4.926], [8.188, 9.941, 9.009], [9.643, 7.786, 2.996], [1.149, 2.274, 3.932], [1.675, 2.434, 1.069], [7.602, 3.642, 7.352], [4.119, 6.436, 9.345], [6.065, 2.003, 5.915], [7.725, 7.355, 8.329], [6.485, 7.122, 0.553], [2.139, 4.692, 10.374], [1.398, 7.496, 1.609], [5.869, 4.367, 4.493], [4.947, 10.297, 2.535], [6.288, 0.188, 10.316], [10.112, 6.975, 6.777], [1.822, 3.395, 8.236], [10.294, 3.765, 10.148], [4.049, 8.152, 3.736], [6.835, 1.58, 8.314], [6.014, 6.917, 6.216], [1.378, 7.312, 4.773], [5.104, 9.737, 8.146], [1.071, 6.964, 9.371], [9.515, 2.183, 8.098], [7.396, 9.187, 2.08], [7.809, 2.213, 0.462], [3.819, 1.99, 3.984], [9.138, 5.302, 8.6], [6.37, 9.358, 4.375], [9.966, 2.901, 2.195], [1.748, 9.696, 6.29], [8.903, 0.646, 2.296], [8.75, 8.348, 5.257], [2.138, 1.591, 6.371], [10.18, 0.439, 0.185], [6.261, 2.005, 2.658], [0.069, 4.914, 3.749], [5.601, 5.013, 7.672], [9.301, 8.303, 0.464], [9.851, 5.938, 1.019], [2.156, 5.859, 7.327], [4.043, 1.748, 8.275], [2.315, 0.141, 2.472], [4.985, 3.993, 1.704], [2.446, 4.771, 2.636], [3.946, 1.317, 0.655], [4.078, 6.689, 1.542], [3.721, 9.113, 0.746], [0.989, 3.913, 5.924], [4.138, 10.415, 5.585], [4.849, 3.482, 9.776]], "Si": [[7.032, 5.331, 3.907], [6.568, 10.437, 8.596], [3.667, 10.476, 1.578], [2.214, 3.162, 6.689], [10.244, 7.456, 1.52], [0.225, 3.484, 4.549]]}}, "run_times": ["melt and quench on the learned potential PET-MAD-S 1.6 (with VASP's single points, to correct its pressure), 5 runs (99 to 102 atoms): 6,500 to 8,728 s each on 4 vCPUs (AMD EPYC).", "r²SCAN+rVV10 relaxation in VASP, 6 runs (99 to 102 atoms): 274 to 486 s each on 16 vCPUs (AMD EPYC, Intel Xeon).", "r²SCAN response to a field in VASP, 4 runs (99 atoms): 993 to 1,808 s each on 16 vCPUs (AMD EPYC, Intel Xeon).", "r²SCAN+rVV10 force constants in VASP, 4 runs (99 atoms): 430 to 773 s each on 16 vCPUs (AMD EPYC, Intel Xeon).", "r²SCAN+rVV10 elastic constants in VASP, 6 runs (99 to 102 atoms): 820 to 2,600 s each on 16 vCPUs (AMD EPYC, Intel Xeon).", "HSE06 levels in VASP, 4 runs (99 atoms): 213 to 329 s each on 16 vCPUs (AMD EPYC, Intel Xeon).", "r²SCAN optical spectrum in VASP, 4 runs (99 atoms): 717 to 900 s each on 16 vCPUs (AMD EPYC).", "melt and quench on the learned potential PET-MAD-S 1.6 (99 atoms): 7,806 s on 4 vCPUs (AMD EPYC)."]}